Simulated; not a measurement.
{"property": "adsorption energy", "adsorbate": "Si2H6", "adsorbate_name": "disilane", "adsorbate_formula": "H6Si2", "surface": "bare NiAl(110)", "series": ["Adsorption of Si2H6 on bare silicides and aluminides, changing the compound"], "definition": "The energy of the slab with one adsorbate, less those of the relaxed clean slab and the free adsorbate, so that a negative one means binding. It has no zero-point, thermal or spin–orbit term.", "method": "Plane-wave PAW DFT, with a dipole correction and Gaussian smearing of 0.2 eV, extrapolated to none. r²SCAN+rVV10 relaxed the slabs at a cutoff of 570 eV with a shifted 2×2 mesh, and their energies are single points with a Γ-centred 3×3 mesh. rev-vdW-DF2, vdW-DF2 and RPBE each relaxed the lowest structure and its references again, with no search of its own (so a looser form may be lower in it) and with the slab scaled to its own lattice, at 510 eV (570 for vdW-DF2). The free adsorbate is in a box, at Γ with 0.01 eV of smearing. The DFT code's cutoffs are the middle of a smooth edge, and its single points have its search for lower electronic states. The slab's runs have no spin.", "slab": "The slab was cut from the bulk crystal, with 4 atomic layers. The lowest 2 are held at the bulk's places. Its cell has 32 Ni and 32 Al, and one adsorbate on one side, which is 1.08 per nm².", "search": "The learned potential PET-MAD with D3 and another learned potential proposed poses from 240 starts and 48 further moves. DFT took a few steps in 10 trials, and went on to relax 2. The search was for the whole molecule, and didn't look for its reactions, whose products may lie much lower. Starts were put in contact, so a barrier may lie between the gas and a structure here.", "known_errors": "Against 16 measured energies of NH₃ and small organic molecules on Cu, Ag, Au and Pt, r²SCAN+rVV10 failed our check. It missed them by 0.22 eV on average (31% of their mean), always binding too strongly, and changes between like cases by 0.22 eV (42%). The other methods' errors in the energies were 11% in rev-vdW-DF2, 34% in vdW-DF2 and 55% in RPBE (4 cases). None of those adsorbates had Si. Against the RPA on its own structures, on Cu, Ru, Mo and TiN, r²SCAN+rVV10 bound molecules more strongly by 0.42 eV on average (44%, in 38 cases), and atoms and radicals by 0.45 eV (12%, in 17). rev-vdW-DF2 did so by 21% and 13%. In 70 random cases, two searches that were at least as thorough as this one differed by over 0.05 eV in five (by up to 1.2 eV, or about 50%), and in a sixth only one of them found a minimum with the molecule whole. So a lower structure is missed in a few per cent or more. In 25 cases, 1.3 to 2 times the area moved the energy by 0.02 eV on average (1%), and 0.19 at most. On ten metallic faces two more held layers moved CO's and O's energies by 0.06 eV on average (2%), and by 0.13 at most.", "doubts": ["Some of these results are doubtful; see the notes after them."], "adsorption_energy_eV": {"r²SCAN+rVV10": -2.3, "rev-vdW-DF2": -1.86, "vdW-DF2": null, "RPBE": -1.02}, "why_null": {"vdW-DF2": "It didn't keep this form in that functional. It is split into 2 × SiH3 (bonded to the surface's Ni). Within the adsorbate 1 Si–Si bond opened."}, "agreement": "The 3 functionals agree on the sign. They span 1.28 eV, or 56% of r²SCAN+rVV10's value.", "in_r²SCAN+rVV10": {"geometry": {"about": "A bond here is a distance within 0.4 Å of the sum of two covalent radii, or 0.3 Å with H.", "binding": "2 of its Si are each bonded to 2 Ni of the surface; 2 of its H are each bonded to 1 Ni of the surface.", "bonds_to_the_surface": {"adsorbate Si (which had bonds to 3 H and 1 Si) to surface Ni": {"ang": [2.28, 2.28, 2.32, 2.32], "bond_index_ICOBI": [0.34, 0.34, 0.24, 0.24]}, "adsorbate H (which had bonds to 1 Si) to surface Ni": {"ang": [1.55, 1.55], "bond_index_ICOBI": [0.23, 0.23]}}, "height_of_its_lowest_Si_over_the_outermost_Al_and_Ni_ang": 1.95, "its_most_changed_bonds_free_and_adsorbed_ang": {"Si–Si": [[2.335, 2.884]], "Si–H": [[1.485, 1.708], [1.485, 1.708], [1.485, 1.495], [1.485, 1.495]]}, "largest_move_in_the_slab_but_for_H_ang": {"Ni": 0.3}, "shortest_distance_to_its_periodic_images_ang": 5.19}, "parts_of_the_energy_eV": {"straining_the_slab": 0.7, "straining_the_adsorbate": 3.19, "between_its_periodic_images_without_the_slab": 0.0, "joining_the_two_in_those_shapes": -6.19}, "rVV10's_term_within_the_whole_eV": -0.4, "bader_charges_e": {"warning": "Some basins in these runs were ill defined or lay off the nuclei, so these charges are less sure than usual.", "net_on_the_adsorbate's_atoms": -0.11, "at_its_closest_bonds_before_and_after": {"adsorbate Si (which had bonds to 3 H and 1 Si)": [2.05, 1.79], "adsorbate H (which had bonds to 1 Si)": [-0.68, -0.49], "surface Ni": [-1.81, -1.57]}}, "dipole_of_the_free_adsorbate_debye": 0.0, "work_function_clean_and_covered_eV": [4.87, 4.63], "d_band_centre_of_the_clean_site_from_the_fermi_level_eV": {"Ni": -1.65}, "other_relaxed_structures": [{"binding": "It is split into H4Si2 (bonded to the surface's Al and Ni) and 2 × H (bonded to the surface's Ni). Within the adsorbate 2 Si–H bonds opened.", "energy_from_the_same_zero_eV": -2.16}], "structure": {"about": "In Å, from the slab's nearest atom, with z along the outward normal.", "cell_ang": [[11.43, 0.0, 0.0], [-5.715, 8.082, 0.0], [0.0, 0.0, 27.0]], "adsorbate": ["Si 4.29 0.00 1.85", "H 5.97 -0.03 1.53", "H 4.31 1.21 2.73", "H 4.26 -1.16 2.79", "Si 1.41 -0.03 1.85", "H -0.27 0.00 1.53", "H 1.43 1.13 2.79", "H 1.39 -1.24 2.73"], "nearest_atoms_of_the_slab": ["Ni 0.00 0.00 0.00", "Ni 5.70 -0.03 0.00", "Ni 2.85 -0.02 0.08", "Al -1.46 2.04 -0.04", "Al 7.16 -2.07 -0.04", "Al 4.26 2.09 -0.09", "Al 1.44 -2.12 -0.09", "Al 7.15 2.03 -0.05", "Al -1.45 -2.06 -0.05", "Al 1.44 2.10 -0.09", "Al 4.26 -2.13 -0.09", "Ni -2.87 -0.02 -0.24", "Al 7.12 -0.02 -2.10", "Al -1.42 -0.02 -2.10"]}}, "as_the_other_functionals_relaxed_it": {"rev-vdW-DF2": {"lattice_longer_by_percent": 0.8, "bond_from_its_Si_to_Ni_ang": 2.3}, "RPBE": {"lattice_longer_by_percent": 2.1, "bond_from_its_Si_to_Ni_ang": 2.32}}, "orbital_levels_from_the_vacuum_eV": {"about": "An empty level within 1.2 eV of the vacuum is left out.", "r²SCAN+rVV10": {"free_adsorbate": {"highest_filled": -7.5}}}, "notes_on_the_results": {"doubts": ["It counts as whole, but has 1 Si–Si bond stretched by over 18%, and so has gone part of the way to a reaction."]}, "runs_below": "They are those on the slab with its adsorbate, and any that ran out of memory. The references' had like inputs, and are left out with their warnings. The first steps were stopped after six on purpose, which the DFT code can call a failure.", "run_times": ["relaxations with a learned potential, and not DFT (72 atoms): 34 s on one shared H100.", "search for poses with the learned potential PET-MAD-S 1.6.0 and D3 (72 atoms): 1,070 s on 16 vCPUs (AMD EPYC).", "r²SCAN+rVV10 first steps from several poses in the DFT code, 3 runs (72 atoms): 298 to 423 s each on 8 vCPUs (AMD EPYC).", "r²SCAN+rVV10 relaxation (72 atoms): 300 s on 8 vCPUs (AMD EPYC).", "r²SCAN+rVV10 single point, 2 runs (72 atoms): 298 to 536 s each on 8 vCPUs (AMD EPYC).", "rev-vdW-DF2 relaxation (72 atoms): 102 s on 8 vCPUs (AMD EPYC).", "rev-vdW-DF2 single point (72 atoms): 37 s on 8 vCPUs (AMD EPYC).", "vdW-DF2 relaxation (72 atoms): 136 s on 8 vCPUs (AMD EPYC).", "vdW-DF2 single point (72 atoms): 82 s on 8 vCPUs (AMD EPYC).", "RPBE relaxation (72 atoms): 75 s on 8 vCPUs (AMD EPYC).", "RPBE single point (72 atoms): 86 s on 8 vCPUs (AMD EPYC)."]}